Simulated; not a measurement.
{"material": "amorphous SiO₂/largely crystalline HfO₂ with an oxide layer of 50% Be and 50% Zr", "family": "dipole layers between amorphous silica and largely crystalline hafnia", "design": {"dopant": "Zr", "codopant": "Be", "share": 50}, "added_cations_1e14_per_cm2": {"Be": 3.63, "Zr": 3.63}, "method": "Learned potentials made this structure. NEP89 quenched the two films, and PET-MAD relaxed them, and then, with every mass set to 25 u, melted the middle of the stack at 5000 K, held it at 3200 K for 4.5 ps, cooled it to 1400 K in 9 ps and then to 100 K, and relaxed it. r²SCAN at 500 eV (PAW, Γ point, dipole correction) then relaxed it for up to 12 steps, towards 0.12 eV/Å. Atoms tagged 0 stayed where the potentials put them, and those tagged 2 moved as one body. The undoped stacks' and crystalline oxides' values were calculated beforehand in the DFT code, with the same PAW files. A threshold shift is the vacuum step of a blank, which is the same stack with a layer of HfO₂, less this stack's.", "check_against_measurements": "This method missed its check: for six elements, differences between mean shifts were 0.32 V off, where 0.25 was allowed and predicting no change gives 0.44. That supports a large change's direction, and not its size. The other quantities are unchecked. No measured shift was compared for Be. No measured shift was compared for Zr.", "limits": "There is no silicon channel, gate metal or fixed charge, and the layer was put at the interface by hand. The potentials have no explicit long-range electrostatics. PET-MAD's energies favour large dipoles more than r²SCAN's do, so it probably exaggerates differences between layers. The slab's free faces can set its gap. The melt's height is fixed by an assumed volume for each oxide, which the added thickness mostly repeats.", "note": "This is one small glass. Its step scatters from glass to glass by 0.6 to 1.2 V, depending on the layer, so only the mean of many is a prediction. A state's shares are as the DFT code divides it among the atoms, and another division would give other shares.", "zero_of_the_shifts": "The blank only adds HfO₂ to HfO₂, which should shift nothing, yet its vacuum step lies 0.26 ± 0.05 V from that of the stack with no layer, for an unknown cause. So the zero of these shifts is unsure by about that much, and those from the blank were mostly more negative than the measured ones.", "threshold_shift_of_all_cells_V": {"mean": 0.034, "standard_error": 0.067, "cells": 128, "mean_from_the_stack_with_no_layer": 0.299}, "r2SCAN": {"vacuum_step_hafnia_less_silica_eV": -1.603, "slab_gap_eV": 3.735, "highest_filled_state_shares": {"O": 0.94, "Si": 0.03, "Hf": 0.0, "Zr": 0.0, "Be": 0.02}, "lowest_empty_state_shares": {"O": 0.33, "Si": 0.0, "Hf": 0.09, "Zr": 0.56, "Be": 0.01}, "threshold_shift_V": 0.587, "largest_force_left_eV_per_angstrom": 0.1, "dopants": {"Be": {"effective_coordination_number": 3.13, "oxygen_bond_angstrom": 1.583, "share_of_its_oxygens_on_Si": 0.5, "share_of_its_oxygens_on_Hf": 0.5}, "Zr": {"effective_coordination_number": 4.81, "oxygen_bond_angstrom": 2.055, "share_of_its_oxygens_on_Si": 0.3, "share_of_its_oxygens_on_Hf": 0.8}}, "Si_O_Si_bridges": 42, "oxygens_on_one_Si": 14, "O_O_bonds": 0}, "structure_from_the_learned_potentials": {"cell_angstrom": [10.5, 10.5, 29.0], "elements": "O Si O O O Si Si Si Si O O Si O O O O Si O O O O O O Si O Si O O O O O Si O O O O Si O O Si O O Si O Si Si O O O Si Si Si Si O Si Si O Si O O O Si Si O O O O O O O O O O Hf O O O Hf Hf Hf O O O Hf O O O O Hf Hf Hf Hf O Hf Hf O O O O O Hf Hf O O O Hf Hf Hf O O O O O O O Hf O O O O O O O Hf O O Hf Hf Hf O O Hf O O O O Hf O O O O O O Hf O O Zr Be O O Zr O O Zr O O O O Be Zr Be O Be O", "tags": "10011101111111000001100011010111011110101011100001010001110100000111000122221112212121111111212211222121222122221112111221121212211122112211221211111111111111111111", "positions_angstrom": [[4.362, 9.56, 12.305], [4.524, 10.298, 6.114], [1.972, 4.996, 6.66], [3.271, 10.476, 10.168], [10.014, 4.84, 15.126], [4.991, 4.017, 12.542], [3.104, 3.962, 7.23], [2.3, 5.477, 12.85], [5.657, 9.268, 11.396], [1.046, 8.484, 10.549], [0.743, 4.924, 12.887], [9.234, 7.646, 12.381], [2.895, 1.407, 12.49], [7.484, 3.308, 10.85], [4.598, 0.019, 7.752], [3.506, 0.895, 5.451], [0.924, 6.164, 7.126], [7.426, 4.479, 6.507], [9.435, 8.549, 8.824], [2.403, 5.09, 11.182], [6.616, 0.016, 11.571], [1.912, 10.171, 7.056], [0.801, 6.593, 8.695], [9.848, 1.529, 6.458], [2.525, 7.159, 12.526], [10.223, 4.007, 13.716], [3.828, 8.836, 5.89], [8.441, 1.44, 12.451], [4.62, 3.964, 6.563], [0.376, 2.568, 13.908], [4.564, 6.286, 10.352], [0.001, 7.63, 9.716], [3.237, 8.404, 8.409], [8.062, 3.043, 16.132], [8.68, 3.922, 13.13], [5.928, 5.461, 12.541], [3.081, 10.478, 11.799], [7.57, 10.186, 7.708], [7.184, 4.507, 18.019], [2.565, 8.672, 6.934], [8.773, 9.226, 12.206], [9.697, 3.078, 6.865], [7.682, 2.872, 12.393], [6.242, 7.849, 11.844], [5.928, 6.431, 11.175], [2.15, 1.126, 6.334], [9.974, 0.565, 7.772], [9.91, 5.659, 6.742], [6.497, 2.114, 7.095], [3.658, 4.906, 10.229], [7.138, 0.727, 6.524], [8.228, 0.093, 11.565], [8.919, 4.444, 7.213], [8.658, 4.427, 8.832], [4.135, 9.626, 9.037], [7.342, 4.436, 9.716], [5.411, 9.059, 9.812], [7.351, 5.083, 19.678], [6.092, 4.233, 8.71], [1.937, 9.624, 12.651], [2.488, 2.455, 7.23], [8.942, 10.105, 8.59], [6.124, 3.7, 7.166], [1.508, 7.546, 6.452], [8.492, 1.073, 5.679], [7.173, 5.912, 10.331], [8.757, 0.286, 10.055], [9.578, 6.971, 10.936], [3.309, 4.565, 8.696], [6.03, 0.002, 5.578], [0.724, 1.404, 5.601], [4.64, 3.788, 10.975], [3.603, 2.706, 21.731], [5.353, 3.823, 22.012], [0.106, 5.233, 21.53], [5.346, 5.194, 23.481], [3.683, 2.04, 18.148], [3.659, 0.333, 19.528], [8.225, 5.206, 16.305], [7.106, 1.24, 23.122], [7.103, 10.483, 21.54], [8.868, 1.242, 19.58], [1.852, 10.444, 23.494], [0.034, 5.326, 19.415], [7.1, 7.957, 21.723], [8.296, 9.169, 15.828], [6.207, 0.64, 15.771], [0.355, 10.407, 14.857], [2.203, 8.3, 17.948], [6.974, 0.201, 19.51], [0.034, 0.112, 19.308], [5.472, 2.999, 18.419], [3.591, 5.234, 21.531], [1.033, 5.8, 16.207], [8.856, 3.822, 22.015], [8.85, 5.196, 23.482], [1.401, 3.922, 19.629], [5.297, 9.494, 19.924], [8.858, 10.444, 23.492], [5.353, 10.444, 23.495], [5.35, 9.074, 22.022], [1.706, 1.141, 14.169], [3.6, 10.482, 21.538], [3.521, 9.992, 17.63], [0.105, 2.707, 21.733], [3.596, 6.485, 23.116], [1.853, 3.824, 22.019], [4.152, 0.886, 16.236], [0.105, 10.484, 21.534], [0.099, 7.958, 21.726], [5.357, 2.387, 23.542], [1.845, 7.637, 23.546], [0.024, 1.666, 17.693], [6.948, 6.955, 17.095], [5.356, 1.536, 19.859], [3.604, 1.237, 23.122], [1.056, 6.638, 18.334], [8.349, 6.421, 19.347], [8.687, 4.019, 19.917], [1.856, 2.386, 23.549], [5.351, 7.634, 23.544], [3.748, 7.098, 17.474], [6.986, 1.763, 18.044], [7.098, 6.487, 23.111], [9.539, 6.889, 16.524], [7.096, 5.233, 21.526], [1.759, 2.715, 17.904], [8.851, 9.075, 22.018], [0.105, 1.236, 23.122], [5.284, 2.858, 16.389], [6.684, 5.42, 15.039], [8.496, 8.152, 17.99], [7.107, 2.708, 21.728], [8.846, 7.637, 23.543], [1.761, 1.196, 19.484], [1.964, 9.178, 19.771], [1.849, 9.075, 22.019], [3.598, 7.958, 21.732], [5.758, 4.433, 19.85], [7.07, 9.601, 17.829], [1.85, 5.195, 23.492], [8.854, 2.387, 23.549], [8.761, 9.202, 19.817], [0.099, 6.489, 23.116], [2.249, 6.055, 14.598], [0.073, 7.893, 13.328], [5.218, 6.539, 16.261], [7.073, 5.899, 13.621], [9.939, 4.467, 17.676], [3.65, 4.463, 13.322], [10.103, 8.728, 15.26], [3.31, 10.221, 14.853], [4.755, 7.719, 14.825], [2.922, 8.216, 14.257], [2.138, 4.421, 16.968], [10.436, 9.205, 17.776], [2.414, 1.904, 15.905], [8.226, 6.794, 13.284], [7.13, 10.031, 16.315], [8.831, 2.703, 18.07], [6.689, 2.177, 16.079], [1.558, 8.02, 15.952], [1.387, 8.259, 12.01], [6.146, 2.962, 13.05]]}, "structure_after_r2SCAN": {"cell_angstrom": [10.5, 10.5, 29.0], "elements": "O Si O O O Si Si Si Si O O Si O O O O Si O O O O O O Si O Si O O O O O Si O O O O Si O O Si O O Si O Si Si O O O Si Si Si Si O Si Si O Si O O O Si Si O O O O O O O O O O Hf O O O Hf Hf Hf O O O Hf O O O O Hf Hf Hf Hf O Hf Hf O O O O O Hf Hf O O O Hf Hf Hf O O O O O O O Hf O O O O O O O Hf O O Hf Hf Hf O O Hf O O O O Hf O O O O O O Hf O O Zr Be O O Zr O O Zr O O O O Be Zr Be O Be O", "tags": "10011101111111000001100011010111011110101011100001010001110100000111000122221112212121111111212211222121222122221112111221121212211122112211221211111111111111111111", "positions_angstrom": [[4.366, 9.496, 12.276], [4.524, 10.298, 6.114], [1.972, 4.996, 6.66], [3.285, 10.484, 10.158], [10.115, 4.767, 15.081], [5.033, 4.005, 12.523], [3.104, 3.962, 7.23], [2.348, 5.477, 12.815], [5.677, 9.242, 11.377], [1.05, 8.481, 10.552], [0.779, 4.948, 12.841], [9.263, 7.638, 12.369], [3.005, 1.406, 12.482], [7.502, 3.278, 10.83], [4.598, 0.019, 7.752], [3.506, 0.895, 5.451], [0.924, 6.164, 7.126], [7.426, 4.479, 6.507], [9.435, 8.549, 8.824], [2.446, 5.076, 11.165], [6.617, 0.0, 11.571], [1.912, 10.171, 7.056], [0.801, 6.593, 8.695], [9.848, 1.529, 6.458], [2.574, 7.165, 12.484], [10.295, 3.98, 13.646], [3.828, 8.836, 5.89], [8.453, 1.416, 12.449], [4.62, 3.964, 6.563], [0.472, 2.547, 13.805], [4.596, 6.282, 10.341], [0.006, 7.632, 9.712], [3.237, 8.404, 8.409], [8.188, 2.952, 16.057], [8.745, 3.9, 13.08], [5.966, 5.451, 12.527], [3.12, 10.475, 11.783], [7.57, 10.186, 7.708], [7.33, 4.41, 17.946], [2.565, 8.672, 6.934], [8.783, 9.214, 12.214], [9.697, 3.078, 6.865], [7.72, 2.857, 12.371], [6.285, 7.835, 11.827], [5.96, 6.421, 11.16], [2.15, 1.126, 6.334], [9.974, 0.565, 7.772], [9.91, 5.659, 6.742], [6.497, 2.114, 7.095], [3.697, 4.898, 10.213], [7.138, 0.727, 6.524], [8.23, 0.072, 11.564], [8.919, 4.444, 7.213], [8.658, 4.427, 8.832], [4.135, 9.626, 9.037], [7.347, 4.419, 9.71], [5.416, 9.046, 9.797], [7.485, 4.996, 19.6], [6.092, 4.233, 8.71], [1.957, 9.654, 12.633], [2.488, 2.455, 7.23], [8.942, 10.105, 8.59], [6.124, 3.7, 7.166], [1.508, 7.546, 6.452], [8.492, 1.073, 5.679], [7.201, 5.896, 10.325], [8.756, 0.275, 10.058], [9.583, 6.966, 10.923], [3.309, 4.565, 8.696], [6.03, 0.002, 5.578], [0.724, 1.404, 5.601], [4.686, 3.784, 10.954], [3.73, 2.619, 21.651], [5.48, 3.736, 21.932], [0.233, 5.146, 21.45], [5.473, 5.107, 23.401], [3.816, 1.967, 18.079], [3.791, 0.268, 19.458], [8.342, 5.135, 16.233], [7.233, 1.153, 23.042], [7.231, 10.396, 21.46], [8.997, 1.159, 19.488], [1.979, 10.357, 23.414], [0.17, 5.247, 19.342], [7.227, 7.87, 21.643], [8.409, 9.1, 15.782], [6.318, 0.536, 15.722], [0.42, 10.4, 14.832], [2.354, 8.224, 17.878], [7.097, 0.126, 19.432], [0.17, 0.034, 19.229], [5.612, 2.926, 18.332], [3.718, 5.147, 21.451], [1.13, 5.743, 16.163], [8.984, 3.735, 21.935], [8.977, 5.11, 23.402], [1.544, 3.862, 19.553], [5.416, 9.419, 19.848], [8.985, 10.357, 23.412], [5.48, 10.358, 23.415], [5.478, 8.988, 21.942], [1.781, 1.113, 14.13], [3.727, 10.395, 21.458], [3.654, 9.92, 17.557], [0.232, 2.62, 21.653], [3.724, 6.398, 23.036], [1.981, 3.737, 21.939], [4.269, 0.824, 16.165], [0.232, 10.397, 21.454], [0.226, 7.871, 21.646], [5.484, 2.3, 23.462], [1.973, 7.55, 23.466], [0.169, 1.593, 17.62], [7.08, 6.871, 17.047], [5.492, 1.467, 19.779], [3.732, 1.15, 23.042], [1.183, 6.569, 18.268], [8.476, 6.332, 19.276], [8.812, 3.928, 19.841], [1.983, 2.3, 23.469], [5.478, 7.547, 23.464], [3.878, 6.993, 17.434], [7.116, 1.672, 17.95], [7.225, 6.4, 23.031], [9.662, 6.816, 16.469], [7.223, 5.146, 21.446], [1.898, 2.643, 17.834], [8.978, 8.988, 21.938], [0.232, 1.149, 23.042], [5.416, 2.775, 16.317], [6.768, 5.343, 14.997], [8.624, 8.066, 17.938], [7.234, 2.621, 21.648], [8.974, 7.55, 23.463], [1.889, 1.129, 19.422], [2.081, 9.105, 19.696], [1.976, 8.988, 21.939], [3.726, 7.871, 21.652], [5.89, 4.361, 19.765], [7.181, 9.497, 17.781], [1.977, 5.108, 23.412], [8.982, 2.3, 23.469], [8.902, 9.115, 19.752], [0.226, 6.402, 23.036], [2.318, 6.041, 14.541], [0.131, 7.894, 13.275], [5.353, 6.485, 16.207], [7.125, 5.872, 13.59], [10.063, 4.398, 17.61], [3.696, 4.451, 13.3], [10.22, 8.702, 15.235], [3.406, 10.181, 14.791], [4.867, 7.662, 14.77], [3.048, 8.193, 14.203], [2.232, 4.353, 16.885], [10.552, 9.139, 17.697], [2.519, 1.849, 15.856], [8.284, 6.771, 13.29], [7.226, 9.927, 16.271], [8.968, 2.613, 17.969], [6.818, 2.074, 16.038], [1.701, 8.005, 15.902], [1.4, 8.269, 12.015], [6.192, 2.957, 13.035]]}, "run_times": ["melt and quench of 2 cells with the learned potential PET-MAD, 64 runs (164 atoms): 2,131 to 5,766 s each on 4 vCPUs (AMD EPYC, Intel Xeon).", "r²SCAN relaxation, 128 runs (164 atoms): 101 to 643 s each on 16 vCPUs (AMD EPYC, Intel Xeon).", "HSE06 single point, 4 runs (164 atoms): 531 to 794 s each on 16 vCPUs (AMD EPYC, Intel Xeon)."]}